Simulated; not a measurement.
{"material": "amorphous SiO₂/largely crystalline HfO₂ with an oxide layer of 75% Al and 25% Gd", "family": "dipole layers between amorphous silica and largely crystalline hafnia", "design": {"dopant": "Al", "codopant": "Gd", "share": 25}, "added_cations_1e14_per_cm2": {"Al": 5.44, "Gd": 1.81}, "method": "Learned potentials made this structure. NEP89 quenched the two films, and PET-MAD relaxed them, and then, with every mass set to 25 u, melted the middle of the stack at 5000 K, held it at 3200 K for 4.5 ps, cooled it to 1400 K in 9 ps and then to 100 K, and relaxed it. r²SCAN in VASP at 420 eV (PAW, Γ point, dipole correction) then relaxed it for up to 12 steps, towards 0.12 eV/Å. Atoms tagged 0 stayed where the potentials put them, and those tagged 2 moved as one body. A threshold shift is the vacuum step of a blank, which is the same stack with a layer of HfO₂, less this stack's. The learned potential is poor for open 4f shells, so it melted Y in place of Gd, and only the DFT relaxation tells the two apart. There Gd is trivalent, with its 4f electrons held in the core, so their levels are left out of the gap. Our DFT code has no PAW file of Eu, Gd or Yb with 4f in the core, so VASP calculated these cells. The undoped ones are our DFT code's.", "check_against_measurements": "This method missed its check: for six elements, differences between mean shifts were 0.32 V off, where 0.25 was allowed and predicting no change gives 0.44. That supports a large change's direction, and not its size. The other quantities are unchecked. Measured with Al alone, in other stacks: +40 mV for each 10¹⁴/cm² (Suarez-Segovia et al., IEEE Electron Device Letters), and +0.12 V for 0.56 nm of its oxide (Zheng et al., IEEE Transactions on Electron Devices, 2022). Measured with Gd alone, in other stacks: about −0.35 V from a cap of unknown dose, though +0.11 V without the gate's silicon overlayer (Caraveo-Frescas et al., Applied Physics Letters, 2012).", "limits": "There is no silicon channel, gate metal or fixed charge, and the layer was put at the interface by hand. The potentials have no explicit long-range electrostatics. PET-MAD's energies favour large dipoles more than r²SCAN's do, so it probably exaggerates differences between layers. The slab's free faces can set its gap. The melt's height is fixed by an assumed volume for each oxide, which the added thickness mostly repeats.", "note": "This is one small glass. Its step scatters from glass to glass by 0.6 to 1.2 V, depending on the layer, so only the mean of many is a prediction. A state's shares are of its weight inside VASP's PAW spheres, and another division would give other shares.", "zero_of_the_shifts": "The blank only adds HfO₂ to HfO₂, which should shift nothing, yet its vacuum step lies 0.26 ± 0.05 V from that of the stack with no layer, for an unknown cause. So the zero of these shifts is unsure by about that much, and those from the blank were mostly more negative than the measured ones. This layer's mean shift is negative from the blank and positive from the stack with no layer, so the calculation doesn't show which way it moves a threshold.", "threshold_shift_of_all_cells_V": {"mean": -0.094, "standard_error": 0.076, "cells": 127, "mean_from_the_stack_with_no_layer": 0.171}, "r2SCAN": {"vacuum_step_hafnia_less_silica_eV": -0.73, "slab_gap_eV": 4.377, "highest_filled_state_shares": {"O": 0.95, "Si": 0.0, "Hf": 0.05, "Al": 0.0, "Gd": 0.0}, "lowest_empty_state_shares": {"O": 0.13, "Si": 0.0, "Hf": 0.87, "Al": 0.0, "Gd": 0.0}, "threshold_shift_V": -0.325, "largest_force_left_eV_per_angstrom": 0.103, "dopants": {"Al": {"effective_coordination_number": 4.24, "oxygen_bond_angstrom": 1.802, "share_of_its_oxygens_on_Si": 0.45, "share_of_its_oxygens_on_Hf": 0.5}, "Gd": {"effective_coordination_number": 4.32, "oxygen_bond_angstrom": 2.259, "share_of_its_oxygens_on_Si": 0.22, "share_of_its_oxygens_on_Hf": 0.56}}, "Si_O_Si_bridges": 43, "oxygens_on_one_Si": 10, "O_O_bonds": 0}, "structure_from_the_learned_potentials": {"cell_angstrom": [10.5, 10.5, 29.0], "elements": "O Si O O O Si Si Si Si O O Si O O Si O O Si O O O Si O O O O O Si Si Si O O O O O Si O Si O Si O O O Si Si O O O Si Si O O Si O Si O O O O O O Si O O Si O O O O O O Si Hf O O Hf O Hf O Hf O O Hf O Hf O O O O O Hf Hf Hf O O Hf O O O Hf O Hf O Hf O O O O Hf Hf Hf Hf O Hf O O O Hf O O O O O Hf O Hf O O O O Hf O O O O Hf O O O O O Hf O O O O O O O O O Al Al O O Al O Al O Gd Al Al Gd O", "tags": "00010110100001111010110111100011010001011100000110011110100001100101011122221121112222111111222122112222111122111222211221212211111221112122221111111111111111111111", "positions_angstrom": [[9.705, 2.914, 5.509], [5.353, 4.503, 6.919], [2.316, 9.972, 6.033], [6.238, 3.519, 10.805], [0.91, 6.389, 7.849], [9.007, 5.94, 12.246], [3.81, 1.817, 13.946], [0.956, 6.766, 6.25], [2.34, 7.416, 11.631], [6.154, 0.969, 8.115], [7.594, 1.298, 5.947], [10.492, 2.656, 8.659], [0.578, 3.699, 7.563], [7.798, 8.481, 10.58], [4.883, 2.702, 11.257], [1.55, 7.321, 10.217], [2.061, 10.264, 10.664], [9.18, 1.547, 6.285], [5.2, 9.966, 10.284], [6.654, 5.392, 6.54], [1.276, 3.621, 11.918], [4.732, 9.152, 11.597], [1.204, 1.643, 9.037], [0.13, 10.231, 12.856], [7.614, 6.019, 13.064], [4.89, 1.87, 12.659], [9.332, 4.35, 12.407], [7.882, 5.614, 7.545], [3.874, 9.891, 6.57], [2.011, 6.292, 9.035], [2.689, 9.059, 15.52], [6.353, 6.212, 10.173], [5.508, 2.968, 6.402], [2.447, 5.925, 12.239], [10.183, 0.298, 5.936], [0.75, 9.684, 6.499], [4.953, 0.424, 5.867], [7.745, 7.039, 9.861], [9.308, 1.839, 7.884], [2.438, 4.586, 11.353], [10.04, 0.083, 10.268], [3.836, 3.882, 11.52], [0.666, 5.363, 5.427], [6.073, 1.426, 6.549], [3.725, 6.947, 6.732], [9.153, 5.271, 6.701], [5.13, 4.514, 8.54], [2.159, 4.861, 9.772], [10.23, 3.39, 11.529], [10.303, 4.247, 6.242], [4.221, 5.457, 6.275], [9.921, 3.379, 9.973], [0.994, 0.086, 9.492], [8.037, 0.192, 11.895], [6.313, 4.66, 9.65], [3.804, 10.355, 8.134], [9.918, 1.972, 12.231], [2.442, 7.147, 5.796], [4.506, 8.368, 6.495], [0.769, 9.697, 8.132], [0.193, 8.203, 6.033], [7.601, 9.124, 12.062], [6.071, 8.874, 12.451], [7.91, 7.113, 8.196], [4.909, 0.551, 9.084], [3.865, 7.848, 11.249], [7.689, 4.542, 8.767], [4.436, 1.834, 9.96], [3.37, 6.848, 8.329], [3.823, 9.801, 12.831], [8.908, 6.213, 10.638], [9.617, 0.456, 11.766], [0.96, 6.604, 23.135], [0.951, 2.602, 21.567], [0.959, 5.127, 21.751], [4.458, 1.35, 23.147], [9.577, 8.998, 19.873], [9.846, 5.082, 17.443], [2.709, 5.453, 23.567], [2.788, 0.27, 16.995], [10.386, 8.52, 15.226], [7.55, 7.054, 15.91], [6.207, 4.013, 22.041], [6.209, 0.202, 23.573], [0.956, 1.347, 23.146], [7.955, 10.38, 21.753], [9.054, 1.346, 15.177], [2.322, 1.336, 13.322], [2.659, 9.188, 19.946], [6.7, 3.384, 15.508], [7.496, 5.369, 14.917], [4.697, 2.795, 19.286], [7.958, 6.603, 23.137], [4.454, 7.851, 21.559], [0.958, 10.382, 21.745], [0.919, 2.707, 19.439], [2.706, 2.644, 23.521], [7.953, 2.603, 21.561], [1.233, 9.34, 17.579], [0.798, 9.942, 19.401], [6.21, 7.893, 23.515], [7.957, 1.352, 23.145], [4.458, 10.378, 21.758], [2.708, 4.011, 22.045], [9.716, 3.856, 19.903], [2.816, 3.584, 19.821], [4.305, 3.972, 17.54], [1.617, 1.468, 16.088], [6.207, 9.265, 22.043], [9.707, 9.268, 22.031], [6.037, 10.406, 18.154], [5.526, 7.279, 16.61], [9.894, 1.243, 19.462], [4.458, 6.598, 23.142], [2.701, 7.896, 23.512], [9.7, 2.647, 23.523], [7.953, 7.853, 21.552], [2.69, 5.349, 17.918], [4.488, 9.095, 17.752], [9.709, 5.458, 23.565], [4.457, 5.127, 21.752], [5.511, 5.559, 15.466], [9.708, 7.898, 23.502], [4.276, 7.906, 19.458], [4.454, 2.599, 21.562], [2.706, 9.264, 22.037], [4.382, 1.23, 17.966], [0.968, 6.447, 17.019], [6.124, 9.11, 19.933], [6.477, 1.368, 19.412], [7.858, 7.829, 19.327], [9.709, 0.203, 23.563], [6.208, 5.452, 23.565], [3.06, 6.349, 19.501], [7.585, 9.018, 17.734], [8.173, 2.497, 19.473], [2.703, 0.201, 23.566], [5.957, 6.94, 18.594], [7.957, 5.13, 21.75], [0.96, 7.852, 21.548], [6.204, 2.644, 23.516], [9.706, 4.015, 22.046], [9.291, 4.74, 15.582], [1.89, 1.065, 18.792], [8.837, 6.322, 18.555], [5.643, 8.786, 15.242], [3.826, 3.225, 14.722], [1.668, 8.427, 12.713], [8.517, 8.709, 13.331], [6.98, 0.704, 16.581], [1.019, 3.994, 17.862], [10.372, 8.394, 13.468], [7.85, 2.184, 16.16], [10.21, 6.773, 12.848], [6.314, 3.805, 19.876], [1.262, 8.109, 16.284], [3.629, 6.683, 16.842], [4.996, 3.903, 15.854], [4.18, 0.692, 15.092], [8.076, 9.321, 15.583], [4.173, 9.488, 14.629], [2.026, 10.244, 12.438], [0.405, 2.043, 14.537], [8.513, 3.118, 17.582]]}, "structure_after_r2SCAN": {"cell_angstrom": [10.5, 10.5, 29.0], "elements": "O Si O O O Si Si Si Si O O Si O O Si O O Si O O O Si O O O O O Si Si Si O O O O O Si O Si O Si O O O Si Si O O O Si Si O O Si O Si O O O O O O Si O O Si O O O O O O Si Hf O O Hf O Hf O Hf O O Hf O Hf O O O O O Hf Hf Hf O O Hf O O O Hf O Hf O Hf O O O O Hf Hf Hf Hf O Hf O O O Hf O O O O O Hf O Hf O O O O Hf O O O O Hf O O O O O Hf O O O O O O O O O Al Al O O Al O Al O Gd Al Al Gd O", "tags": "00010110100001111010110111100011010001011100000110011110100001100101011122221121112222111111222122112222111122111222211221212211111221112122221111111111111111111111", "positions_angstrom": [[9.705, 2.914, 5.509], [5.353, 4.503, 6.919], [2.316, 9.972, 6.033], [6.253, 3.514, 10.791], [0.91, 6.389, 7.849], [9.068, 5.978, 12.174], [3.805, 1.862, 13.855], [0.956, 6.766, 6.25], [2.374, 7.42, 11.62], [6.154, 0.969, 8.115], [7.594, 1.298, 5.947], [10.492, 2.656, 8.659], [0.578, 3.699, 7.563], [7.781, 8.526, 10.49], [4.898, 2.701, 11.225], [1.56, 7.317, 10.218], [2.058, 10.255, 10.633], [9.18, 1.547, 6.285], [5.236, 9.97, 10.255], [6.654, 5.392, 6.54], [1.27, 3.661, 11.93], [4.754, 9.153, 11.556], [1.204, 1.643, 9.037], [0.153, 10.194, 12.762], [7.656, 6.102, 12.944], [4.934, 1.867, 12.616], [9.33, 4.377, 12.355], [7.882, 5.614, 7.545], [3.874, 9.891, 6.57], [2.011, 6.292, 9.035], [2.719, 9.124, 15.364], [6.378, 6.21, 10.182], [5.508, 2.968, 6.402], [2.51, 5.931, 12.228], [10.183, 0.298, 5.936], [0.75, 9.684, 6.499], [4.953, 0.424, 5.867], [7.752, 7.06, 9.84], [9.308, 1.839, 7.884], [2.456, 4.591, 11.348], [10.013, 0.119, 10.239], [3.844, 3.869, 11.492], [0.666, 5.363, 5.427], [6.073, 1.426, 6.549], [3.725, 6.947, 6.732], [9.153, 5.271, 6.701], [5.13, 4.514, 8.54], [2.158, 4.861, 9.768], [10.234, 3.398, 11.511], [10.303, 4.247, 6.242], [4.221, 5.457, 6.275], [9.933, 3.405, 9.955], [0.979, 0.087, 9.488], [8.026, 0.219, 11.888], [6.318, 4.664, 9.65], [3.804, 10.355, 8.134], [9.946, 1.982, 12.206], [2.442, 7.147, 5.796], [4.506, 8.368, 6.495], [0.769, 9.697, 8.132], [0.193, 8.203, 6.033], [7.612, 9.136, 11.984], [6.095, 8.848, 12.39], [7.91, 7.113, 8.196], [4.909, 0.551, 9.084], [3.89, 7.854, 11.205], [7.689, 4.542, 8.767], [4.428, 1.84, 9.934], [3.37, 6.848, 8.329], [3.847, 9.849, 12.751], [8.962, 6.266, 10.572], [9.617, 0.468, 11.757], [1.016, 6.786, 22.837], [1.008, 2.784, 21.269], [1.016, 5.309, 21.454], [4.514, 1.532, 22.85], [9.617, 9.162, 19.601], [9.886, 5.162, 17.308], [2.766, 5.635, 23.27], [2.848, 0.34, 16.831], [10.419, 8.548, 15.111], [7.59, 7.123, 15.764], [6.264, 4.195, 21.743], [6.266, 0.384, 23.276], [1.013, 1.529, 22.849], [8.012, 10.562, 21.455], [9.178, 1.526, 15.021], [2.329, 1.393, 13.229], [2.736, 9.351, 19.672], [6.726, 3.487, 15.294], [7.55, 5.449, 14.783], [4.76, 2.938, 19.039], [8.015, 6.785, 22.84], [4.511, 8.033, 21.262], [1.014, 10.564, 21.448], [0.988, 2.833, 19.163], [2.763, 2.826, 23.224], [8.01, 2.785, 21.264], [1.282, 9.432, 17.391], [0.844, 10.08, 19.173], [6.267, 8.075, 23.217], [8.014, 1.533, 22.848], [4.515, 10.56, 21.461], [2.764, 4.193, 21.748], [9.788, 4.027, 19.567], [2.854, 3.762, 19.531], [4.362, 4.088, 17.314], [1.683, 1.533, 15.921], [6.264, 9.447, 21.745], [9.764, 9.45, 21.734], [6.08, 10.543, 17.909], [5.583, 7.367, 16.405], [9.94, 1.394, 19.211], [4.515, 6.78, 22.845], [2.758, 8.078, 23.215], [9.757, 2.829, 23.226], [8.01, 8.035, 21.255], [2.732, 5.455, 17.719], [4.541, 9.22, 17.49], [9.766, 5.64, 23.268], [4.514, 5.309, 21.454], [5.551, 5.664, 15.246], [9.765, 8.08, 23.205], [4.307, 8.043, 19.197], [4.511, 2.781, 21.264], [2.763, 9.446, 21.74], [4.416, 1.335, 17.789], [1.019, 6.526, 16.877], [6.167, 9.287, 19.66], [6.555, 1.526, 19.124], [7.907, 7.975, 19.089], [9.766, 0.385, 23.265], [6.265, 5.633, 23.268], [3.097, 6.502, 19.273], [7.64, 9.166, 17.523], [8.239, 2.61, 19.219], [2.76, 0.383, 23.268], [6.01, 7.084, 18.383], [8.014, 5.312, 21.452], [1.017, 8.034, 21.251], [6.261, 2.826, 23.219], [9.763, 4.197, 21.749], [9.374, 4.818, 15.419], [1.937, 1.186, 18.578], [8.887, 6.479, 18.332], [5.709, 8.875, 15.065], [3.822, 3.304, 14.571], [1.73, 8.441, 12.698], [8.586, 8.666, 13.176], [7.025, 0.82, 16.324], [1.085, 4.051, 17.547], [10.431, 8.4, 13.364], [7.889, 2.298, 15.937], [10.311, 6.764, 12.763], [6.358, 3.956, 19.605], [1.32, 8.175, 16.131], [3.68, 6.77, 16.643], [5.027, 4.021, 15.64], [4.195, 0.752, 15.006], [8.174, 9.429, 15.41], [4.212, 9.552, 14.523], [2.031, 10.278, 12.408], [0.481, 2.472, 14.526], [8.533, 3.244, 17.346]]}, "run_times": ["melt and quench of 2 cells with the learned potential PET-MAD, 64 runs (164 atoms): 2,095 to 5,584 s each on 4 vCPUs (AMD EPYC, Intel Xeon).", "r²SCAN relaxation in VASP, 128 runs (164 atoms): 663 to 18,390 s each on 16 vCPUs (AMD EPYC, Intel Xeon).", "HSE06 single point in VASP, 4 runs (164 atoms): 1,049 to 1,639 s each on 16 vCPUs (AMD EPYC, Intel Xeon)."]}